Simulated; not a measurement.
{"formula": "KNa4CuO2S", "space_group": "P4/mmm", "property": "refractive index and optical absorption", "method": {"name": "r²SCAN by independent particles, moved to HSE06's gap, without excitons, local fields, phonons or spin–orbit coupling", "program": "dft", "known_error": "In our tests on 54 crystals with direct gaps over 1.2 eV, it missed the refractive index measured below the gap by 3% on average, while Abbe numbers were about a quarter too high, and absorption near the edge was often only half the measured."}, "notes": ["The onsets share the error of HSE06's gap. In our tests on 80 compounds of Cu or Ag, HSE06 missed the measured gap by 0.35 eV on average, and was usually too narrow.", "The remaining notes are on the crystal's structure and ground state.", "r²SCAN binds monovalent Cu in oxides too weakly against divalent Cu and the metal, by about 0.1 eV for each Cu atom in our test against measurement. So it makes Cu₂O unstable against CuO and Cu, though the real one is stable.", "r²SCAN puts Cu's and Ag's filled d levels too high, so such a compound's gap is typically 0.6 to 1.1 eV too narrow, and can close."], "values": {"refractive_index_at_long_wavelengths": 1.75, "electronic_permittivity": 3.06, "refractive_index_at_589_nm": 1.81, "refractive_index_at_589_nm_by_polarisation": {"across c": 1.8, "along c": 1.83}, "birefringence_at_long_wavelengths": 0.041, "birefringence_at_589_nm": 0.038, "abbe_number": 17, "onset_of_direct_absorption_at_1_per_μm_eV": 3.65, "onset_above_band_gap_eV": 0.55, "onset_of_direct_absorption_at_10_per_μm_eV": 4.52, "direct_absorption_at_589_nm_per_μm": 0, "efficiency_of_an_ideal_solar_cell_0.5_μm_thick_by_direct_absorption_percent": 1.2}, "structure": {"cell": {"a": 4.547, "c": 8.668}, "sites": [["K", "1a", 0, 0, 0], ["Na", "4i", 0, 0.5, 0.2484], ["Cu", "1b", 0, 0, 0.5], ["O", "2g", 0, 0, 0.2945], ["S", "1c", 0.5, 0.5, 0]], "relaxed_in": "r²SCAN", "starting_structure": "a calculated one from the Open Quantum Materials Database"}, "ground_state": {"method": "r²SCAN", "program": "dft", "energy_above_hull_meV_per_atom": 24, "magnetic_order": "none"}, "notes_on_the_results": {"notes": ["Every transition is moved up by 1.16 eV, which makes the least direct gap 3.26 eV, as in HSE06. The band gap in HSE06 is 3.10 eV, and without phonons nothing is absorbed between the two.", "The transition across r²SCAN's least direct gap, at Γ, is forbidden or nearly so: its Kane energy 2|p|²/m is under 0.01 eV. The first transition at that point whose mean Kane energy is 1 eV or more lies 1.50 eV higher.", "Direct absorption that is under 1 per μm, but can still matter in a thick piece, begins at the least direct gap of 3.26 eV.", "Some polarisation reaches 1 per μm at 3.58 eV, and at 3.68 eV all of them do, a spread of 0.10 eV. By axis, it is first reached at 3.58 eV across c and 3.68 eV along c.", "Up to 10 eV, the mean ε₂, smoothed by 0.1 eV, has peaks of 0.45 at 3.9 eV, 4.2 at 4.8 eV, 3.8 at 7.0 eV and 3.9 at 8.2 eV.", "Sunlight (AM1.5G) offers 1.4 mA/cm² above the band gap of 3.10 eV, of which a film 500 nm thick on a mirror, with no reflection at its front, absorbs 0.5 by direct transitions. With only the radiative loss of a perfect absorber with that gap, a film's efficiency would be 1.2%."]}, "run_times": {"this_property": ["HSE06 single point with band energies (9 atoms, 75 k-points, bands at 5 k-points): 16 s on 16 vCPUs (Intel Xeon).", "r²SCAN single point with independent-particle optics (9 atoms, 100 k-points, 50-point k-mesh for the optics, 77 bands, k·p interpolation between the k-points): 53 s on 4 vCPUs (Intel Xeon).", "r²SCAN single point with independent-particle optics (9 atoms, 100 k-points, 1 k-point for the optics, 15 empty bands): 14 s on 4 vCPUs (Intel Xeon).", "Together these used 8.7 vCPU-minutes."]}}